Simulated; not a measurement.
{"formula": "Au3AsS3", "space_group": "R3c", "property": "shifts of the vibrations at Γ with pressure", "method": {"name": "harmonic modes at Γ, from force constants by perturbation theory in r²SCAN, in cells with 2% less and more volume, with the shape and atoms relaxed", "program": "The DFT code, with our own scripts for the modes and their slopes", "known_error": "In our tests on 14 insulators without moments, half of 62 measured slopes, all under 10 cm⁻¹ per GPa, were met within 0.4, and nine in ten within 1.1."}, "notes": ["A Grüneisen parameter is −d ln ν/d ln V, and a slope is that times the frequency over the bulk modulus, both at zero pressure and 0 K.", "Under 50 cm⁻¹ neither a Grüneisen parameter nor a slope counts as a value, since a small error in the forces can change them much.", "In our tests, two codes' Grüneisen parameters differed by up to 0.15 for lines above 170 cm⁻¹, and mostly by up to 0.4 for those from 90 to 150, and none under 90 was compared. For a line near 90 cm⁻¹ that pressure softens fast, they were −5.9 and −4.4.", "Polar modes are taken at their transverse frequencies.", "The values leave out spin–orbit coupling.", "The remaining notes are on the crystal's structure and ground state.", "The gap in r²SCAN is typically 20 to 30% too narrow, by our tests."], "caution": "The crystal's structure or ground state is in some doubt; see the notes after the results.", "structure": {"cell": {"a": 10.879, "c": 9.099}, "sites": [["Au", "18b", 0.0421, 0.4485, 0], ["As", "6a", 0, 0, 0.1219], ["S", "18b", 0.2104, 0.0899, 0.4914]], "relaxed_in": "r²SCAN", "starting_structure": "a guess, made by putting other elements into another crystal's structure, and relaxing or resizing it with learned potentials"}, "values": {"highest_mode_slope_cm-1_per_GPa": 0.7, "highest_mode_gruneisen_parameter": 0.06, "least_gruneisen_parameter_of_modes_from_50_cm-1": 0.0, "modes": [{"frequency_cm-1": 32, "symmetry": "E", "allowed_in": "Raman and infrared", "gruneisen_parameter": null, "slope_cm-1_per_GPa": null, "kinetic_energy_and_motion": "Au 86%"}, {"frequency_cm-1": 40, "symmetry": "A2", "allowed_in": "neither Raman nor infrared", "gruneisen_parameter": null, "slope_cm-1_per_GPa": null, "kinetic_energy_and_motion": "Au 83%"}, {"frequency_cm-1": 42, "symmetry": "A2", "allowed_in": "neither Raman nor infrared", "gruneisen_parameter": null, "slope_cm-1_per_GPa": null, "kinetic_energy_and_motion": "Au 97%"}, {"frequency_cm-1": 46, "symmetry": "E", "allowed_in": "Raman and infrared", "gruneisen_parameter": null, "slope_cm-1_per_GPa": null, "kinetic_energy_and_motion": "Au 90%"}, {"frequency_cm-1": 50, "symmetry": "E", "allowed_in": "Raman and infrared", "gruneisen_parameter": null, "slope_cm-1_per_GPa": null, "kinetic_energy_and_motion": "Au 97%"}, {"frequency_cm-1": 56, "symmetry": "A1", "allowed_in": "Raman and infrared", "gruneisen_parameter": 0.3, "slope_cm-1_per_GPa": 0.5, "kinetic_energy_and_motion": "Au 94%"}, {"frequency_cm-1": 64, "symmetry": "A2", "allowed_in": "neither Raman nor infrared", "gruneisen_parameter": 0.3, "slope_cm-1_per_GPa": 0.5, "kinetic_energy_and_motion": "Au 88%"}, {"frequency_cm-1": 64, "symmetry": "A1", "allowed_in": "Raman and infrared", "gruneisen_parameter": 0.1, "slope_cm-1_per_GPa": 0.2, "kinetic_energy_and_motion": "Au 92%"}, {"frequency_cm-1": 68, "symmetry": "E", "allowed_in": "Raman and infrared", "gruneisen_parameter": 0.4, "slope_cm-1_per_GPa": 0.8, "kinetic_energy_and_motion": "Au 83%"}, {"frequency_cm-1": 71, "symmetry": "E", "allowed_in": "Raman and infrared", "gruneisen_parameter": 0.6, "slope_cm-1_per_GPa": 1.1, "kinetic_energy_and_motion": "Au 82%"}, {"frequency_cm-1": 123, "symmetry": "E", "allowed_in": "Raman and infrared", "gruneisen_parameter": 0.0, "slope_cm-1_per_GPa": 0.0, "kinetic_energy_and_motion": "As 58%, S 21%, Au 21%"}, {"frequency_cm-1": 129, "symmetry": "E", "allowed_in": "Raman and infrared", "gruneisen_parameter": 0.1, "slope_cm-1_per_GPa": 0.2, "kinetic_energy_and_motion": "As 60%, S 22%, Au 18%"}, {"frequency_cm-1": 136, "symmetry": "A1", "allowed_in": "Raman and infrared", "gruneisen_parameter": 0.5, "slope_cm-1_per_GPa": 1.8, "kinetic_energy_and_motion": "As 56%, S 26%, Au 18%"}, {"frequency_cm-1": 144, "symmetry": "A2", "allowed_in": "neither Raman nor infrared", "gruneisen_parameter": 0.5, "slope_cm-1_per_GPa": 2.1, "kinetic_energy_and_motion": "As 60%, S 25%, Au 16%"}, {"frequency_cm-1": 243, "symmetry": "A1", "allowed_in": "Raman and infrared", "gruneisen_parameter": 0.7, "slope_cm-1_per_GPa": 4.8, "kinetic_energy_and_motion": "S 80%"}, {"frequency_cm-1": 253, "symmetry": "A2", "allowed_in": "neither Raman nor infrared", "gruneisen_parameter": 0.86, "slope_cm-1_per_GPa": 6.2, "kinetic_energy_and_motion": "S 82%"}, {"frequency_cm-1": 265, "symmetry": "E", "allowed_in": "Raman and infrared", "gruneisen_parameter": 0.78, "slope_cm-1_per_GPa": 5.9, "kinetic_energy_and_motion": "S 74%"}, {"frequency_cm-1": 274, "symmetry": "E", "allowed_in": "Raman and infrared", "gruneisen_parameter": 0.87, "slope_cm-1_per_GPa": 6.8, "kinetic_energy_and_motion": "S 77%"}, {"frequency_cm-1": 328, "symmetry": "E", "allowed_in": "Raman and infrared", "gruneisen_parameter": 0.36, "slope_cm-1_per_GPa": 3.4, "kinetic_energy_and_motion": "S 84%; stretches Au–S"}, {"frequency_cm-1": 329, "symmetry": "E", "allowed_in": "Raman and infrared", "gruneisen_parameter": 0.34, "slope_cm-1_per_GPa": 3.2, "kinetic_energy_and_motion": "S 88%; stretches Au–S"}, {"frequency_cm-1": 346, "symmetry": "E", "allowed_in": "Raman and infrared", "gruneisen_parameter": 0.15, "slope_cm-1_per_GPa": 1.5, "kinetic_energy_and_motion": "S 95%; stretches Au–S"}, {"frequency_cm-1": 354, "symmetry": "E", "allowed_in": "Raman and infrared", "gruneisen_parameter": 0.2, "slope_cm-1_per_GPa": 2.0, "kinetic_energy_and_motion": "S 92%; stretches Au–S and As–S"}, {"frequency_cm-1": 356, "symmetry": "A2", "allowed_in": "neither Raman nor infrared", "gruneisen_parameter": 0.47, "slope_cm-1_per_GPa": 4.8, "kinetic_energy_and_motion": "S 92%; stretches Au–S"}, {"frequency_cm-1": 358, "symmetry": "A1", "allowed_in": "Raman and infrared", "gruneisen_parameter": 0.4, "slope_cm-1_per_GPa": 4.1, "kinetic_energy_and_motion": "S 87%; stretches Au–S"}, {"frequency_cm-1": 368, "symmetry": "A1", "allowed_in": "Raman and infrared", "gruneisen_parameter": 0.04, "slope_cm-1_per_GPa": 0.4, "kinetic_energy_and_motion": "S 87%; stretches As–S"}, {"frequency_cm-1": 372, "symmetry": "A2", "allowed_in": "neither Raman nor infrared", "gruneisen_parameter": 0.06, "slope_cm-1_per_GPa": 0.7, "kinetic_energy_and_motion": "S 82%; stretches As–S and Au–S"}], "bulk_modulus_GPa": 35, "percent_change_of_axes_for_1_percent_of_volume": {"a": 0.32, "c": 0.36}}, "ground_state": {"method": "r²SCAN", "program": "dft", "energy_above_hull_meV_per_atom": 25, "magnetic_order": "none"}, "notes_on_the_results": {"notes": ["A separate calculation of its harmonic spectrum, by frozen waves, found no imaginary mode at its own wavevectors.", "The remaining notes are on the crystal's structure and ground state.", "Learned potentials relaxed some other structures of this formula and put them higher, and DFT didn't calculate them, so one may still be lower."]}, "run_times": {"this_property": ["r²SCAN relaxation in a fixed cell, 5 runs (14 atoms, 144 k-points): from 12 s (3 steps) to 29 s (4 steps) on 16 vCPUs, summing to 1.7 min.", "r²SCAN DFPT Γ-point phonons with their ground state, 3 runs (14 atoms, 54 k-points): 26 to 78 s each on 16 vCPUs, summing to 2.8 min.", "Together these used 73 vCPU-minutes."]}}